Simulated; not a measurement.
{"formula": "Pt2Au13", "space_group": "P-1", "property": "relaxed structure and formation energy", "method": {"name": "r²SCAN", "program": "dft", "known_error": "On alloys and other crystals with few anions or none in our tests, it missed measured formation enthalpies by 0.05 eV per atom and volumes by 1.5% on average. Its competing phases and elements may have used any of our builds. Put on one zero, their energies agreed within 0.13 meV per atom in nine of ten, but about one magnetic run in fifty ended in another state."}, "notes": ["A learned potential took the relaxation's first steps, and DFT finished it. No distortion of lower symmetry was looked for, except any that an order of spins or orbitals brings, so the crystal may be unstable against one.", "The values with spin–orbit coupling rest on a further run, with no atom moved. All the others leave it out.", "The hull is built from a list of measured and predicted phases of these elements, in the same method. Most of those were relaxed by a learned potential and then loosely by DFT, which in a few left the potential's cell as it was.", "In our tests the cohesive energies of 22 transition metals missed by 0.4 eV per atom on average, and a compound carries its elements' errors in proportion.", "The states at the Fermi level are averaged over about 0.1 eV.", "A label such as Au1 counts that element's sites, in the structure's order.", "The formation energy is relative to fcc Pt and fcc Au.", "Our list of phases has no other structure of this formula, so none was compared."], "values": {"formation_energy_eV_per_atom": 0.008, "energy_above_hull_meV_per_atom": 8, "cohesive_energy_eV_per_atom": 3.72, "band_gap_eV": 0.0, "states_at_fermi_level_per_eV_per_atom": 0.28, "unenhanced_sommerfeld_coefficient_mJ_per_K2_per_mol_of_atoms": 0.65, "density_g_per_cm3": 19.0, "volume_Å3_per_atom": 17.19, "magnetic_order": "none", "formation_energy_with_spin_orbit_eV_per_atom": 0.009, "band_gap_with_spin_orbit_eV": 0.0, "states_at_fermi_level_with_spin_orbit_per_eV_per_atom": 0.3, "dimensions_of_bonding": 3, "is_polar": false, "nearest_neighbours_Å": {"Pt–Au": 2.85, "Au–Au": 2.86}, "neighbours": {"Pt": "11 Au at 2.85 to 2.94 Å and 1 Pt at 2.86 Å [cuboctahedron]", "Au1, Au4 and Au7": "10 Au at 2.86 to 2.94 Å and 2 Pt at 2.88 to 2.94 Å [cuboctahedron]", "Au2": "2 Pt at 2.85 and 2.86 Å and 10 Au at 2.86 to 2.96 Å [cuboctahedron]", "Au3": "1 Pt at 2.87 Å and 11 Au at 2.88 to 2.96 Å [cuboctahedron]", "Au5": "12 Au at 2.87 to 2.94 Å [cuboctahedron]", "Au6": "3 Pt (1 at 2.86, 1 at 2.89 and 1 at 2.90 Å) and 9 Au at 2.87 to 2.95 Å [cuboctahedron]"}, "lowest_mixture_of_other_formulas": [{"formula": "Au", "share_of_atoms": 0.867}, {"formula": "Pt", "share_of_atoms": 0.133}], "energy_above_that_mixture_meV_per_atom": 8}, "structure": {"cell": {"a": 4.995, "b": 7.121, "c": 7.649, "alpha": 107.45, "beta": 95.95, "gamma": 90.65}, "sites": [["Pt", "2i", 0.0661, 0.1306, 0.3993], ["Au", "1a", 0, 0, 0], ["Au", "2i", 0.1329, 0.2618, 0.7937], ["Au", "2i", 0.1985, 0.3951, 0.1994], ["Au", "2i", 0.2637, 0.5303, 0.5984], ["Au", "2i", 0.3325, 0.6633, 0.0018], ["Au", "2i", 0.3967, 0.8013, 0.4034], ["Au", "2i", 0.4663, 0.9311, 0.7988]], "relaxed_in": "r²SCAN", "before_relaxation": {"source": "a calculated one from the Alexandria database", "space_group": "P-1", "cell": {"a": 5.044, "b": 7.181, "c": 7.745, "alpha": 107.38, "beta": 96.34, "gamma": 90.13}, "sites": [["Pt", "2i", 0.0658, 0.1308, 0.3996], ["Au", "1a", 0, 0, 0], ["Au", "2i", 0.1327, 0.2616, 0.7938], ["Au", "2i", 0.1981, 0.3955, 0.1994], ["Au", "2i", 0.2638, 0.5302, 0.5985], ["Au", "2i", 0.3327, 0.6635, 0.0017], ["Au", "2i", 0.3967, 0.8014, 0.4036], ["Au", "2i", 0.4668, 0.9313, 0.7986]]}}, "notes_on_the_results": {"notes": ["The relaxed crystal is itself among the listed phases, one from Alexandria.", "No lower state came from starting with parallel or opposed spins."]}, "run_times": {"relaxation_and_ground_state": ["The learned potential PET-MAD, first guess at the structure, which DFT may not use (15 atoms): 25 s on 4 vCPUs (AMD EPYC).", "r²SCAN single point, 11 runs: from 9 s (15 atoms, 45 k-points, spin-polarised) to 1.7 min (30 atoms, 64 k-points, spin-polarised, light settings) on 16 vCPUs, summing to 6.4 min.", "r²SCAN relaxation, 2 runs (15 atoms): 25 s (160 k-points, 6 steps) and 89 s (350 k-points, 5 steps) on 16 vCPUs.", "r²SCAN single point with band energies (15 atoms, 192 k-points, bands at 466 k-points): 35 s on 16 vCPUs (AMD EPYC).", "r²SCAN single point with density of states (15 atoms, 72 k-points, 576-point k-mesh for the density of states): 14 s on 16 vCPUs (AMD EPYC).", "r²SCAN+SOC single point with density of states (15 atoms, 72 k-points, 576-point k-mesh for the density of states): 96 s on 16 vCPUs (AMD EPYC).", "Together these used 2.9 vCPU-hours."]}}